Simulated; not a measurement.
{"formula": "Y3Pd2Ag2", "space_group": "Cmmm", "property": "Bader charges", "method": {"name": "r²SCAN, with Bader's analysis of the density", "program": "our DFT code", "known_error": "In our tests on over 100 crystals, our DFT code's and VASP's mean charges of an element differed by 0.01 e in the median, and by about 0.3 e at most, in perchlorates, where our DFT code's match a calculation with all the electrons."}, "notes": ["Sites are numbered by element in the order of the structure's list, and are given only where an element's atoms differ by 0.05 e or more.", "A Bader charge is not an oxidation state: in a salt it's usually smaller, and in an alloy it also counts how the atoms share the space.", "Our own script averages the atoms' charges, and gives any maximum of the density on a bond between two like atoms of a non-metal or metalloid to those atoms.", "Electrons between the atoms, as in an electride, count as an atom's unless the density has a maximum there."], "structure": {"cell": {"a": 3.969, "b": 21.418, "c": 3.669}, "sites": [["Y", "2a", 0, 0, 0], ["Y", "4i", 0, 0.1667, 0], ["Pd", "4j", 0, 0.2928, 0.5], ["Ag", "4j", 0, 0.4256, 0.5]], "relaxed_in": "r²SCAN", "starting_structure": "a calculated one from the Alexandria database"}, "values": {"mean_charges_e": {"Y": 1.65, "Pd": -1.19, "Ag": -1.29}, "charges_of_unlike_sites_e": {"Y1": 1.57, "Y2": 1.69}, "mean_basin_volumes_Å3": {"Y": 16.6, "Pd": 23.4, "Ag": 29.7}}, "ground_state": {"method": "r²SCAN", "program": "our DFT code", "energy_above_hull_meV_per_atom": 88, "magnetic_order": "none"}, "run_times": {"this_property": ["Our DFT code, r²SCAN single point with Bader charges (7 atoms, 640 k-points): 46 s on 4 vCPUs (Intel Xeon)."]}}